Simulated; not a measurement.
{"formula": "ZnNiTiO4", "space_group": "Imma", "property": "electric field gradients and quadrupole couplings", "method": {"name": "r²SCAN+U (U = 2.4 eV on Ni and 1.4 eV on Ti)", "program": "our DFT code", "known_error": "In our tests on 74 crystals, none a known magnet or with a U, 83 quadrupole couplings lay typically 10% from the measured ones, but small ones can be far off, and in four salts with nearly degenerate d orbitals Fe's Mössbauer splittings were mostly 1.6 to 3 times too large."}, "notes": ["The gradients are for atoms at rest. Vzz is the tensor's principal value of largest size. A coupling is the size of eQVzz/h, for the isotope's tabulated quadrupole moment Q (Stone, IAEA, INDC(NDS)-0833, 2021). A site's number counts its element's sites in the structure's order.", "The gradient at Ni is less sure than the known error says. In our repeats of gradients over 0.3 × 10²¹ V/m² that passed our other checks, our DFT code's and VASP's sizes differed by over a quarter at 17 of 48 sites of Ni and 12 of 44 of Ir, against 4% of all others.", "The gradients are those of the magnetic state, whose order, uneven filling of the orbitals or slight distortion can give a site a gradient or an asymmetry that the structure's symmetry forbids. Where it makes a site's atoms differ, the largest is given. An NQR line leaves out the hyperfine field of that order, which would split it.", "The remaining notes are on the crystal's structure and ground state.", "In our tests on oxides of divalent Mn or Ni, the gap in r²SCAN with a U was mostly too narrow, by up to 1.8 eV.", "r²SCAN+U can choose the wrong magnetic order, or give one to a crystal that really has none."], "caution": "Some of these results are doubtful; see the notes after them.", "structure": {"cell": {"a": 5.895, "b": 5.98, "c": 8.424}, "sites": [["Zn", "4e", 0, 0.25, 0.6353], ["Ni", "4c", 0.25, 0.25, 0.25], ["Ti", "4a", 0, 0, 0], ["O", "8h", 0, 0.0142, 0.2296], ["O", "8i", 0.224, 0.25, 0.0005]], "relaxed_in": "r²SCAN+U (U = 2.4 eV on Ni and 1.4 eV on Ti)", "starting_structure": "a calculated one from the Alexandria database"}, "values": {"sites": {"Zn": {"Vzz_1e21_V_per_m2": -1.67, "asymmetry": 0.95, "Vzz_axis": "along b", "isotope": "67Zn", "quadrupole_coupling_size_MHz": 4.92, "highest_NQR_line_MHz": 1.31}, "Ni": {"Vzz_1e21_V_per_m2": 3.45, "asymmetry": 0.1, "isotope": "61Ni", "quadrupole_coupling_size_MHz": 13.5, "highest_NQR_line_MHz": 6.78}, "Ti": {"Vzz_1e21_V_per_m2": -4.54, "asymmetry": 0.51, "isotope": "49Ti", "quadrupole_coupling_size_MHz": 27.1, "highest_NQR_line_MHz": 5.66}, "O1": {"Vzz_1e21_V_per_m2": 3.0, "asymmetry": 0.48, "isotope": "17O", "quadrupole_coupling_size_MHz": 1.86, "highest_NQR_line_MHz": 0.534}, "O2": {"Vzz_1e21_V_per_m2": 2.92, "asymmetry": 0.15, "isotope": "17O", "quadrupole_coupling_size_MHz": 1.81, "highest_NQR_line_MHz": 0.539}}}, "ground_state": {"method": "r²SCAN+U", "program": "our DFT code", "energy_above_hull_meV_per_atom": 18, "magnetic_order": "antiferromagnetic"}, "notes_on_the_results": {"notes": ["Where the asymmetry is near 1, Vzz's sign and axis say little.", "The remaining notes are on the crystal's structure and ground state.", "The crystal lies 18 meV per atom above another structure of this formula, one built by analogy with a form of ZnNiGeO₄, in space group P4_122."]}, "run_times": {"this_property": ["Our DFT code, r²SCAN+U single point with electric field gradients (28 atoms, 150 k-points, spin-polarised): 43 s on 16 vCPUs (AMD EPYC)."]}}